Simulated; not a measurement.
{"formula": "SrAg2VS4", "space_group": "I222", "property": "band gap", "method": {"name": "HSE06, without phonons or spin–orbit coupling", "program": "dft", "known_error": "In our tests HSE06 left no gap in two magnets that are measured to have one of about 1 eV or more."}, "notes": ["The calculation keeps the crystal's symmetry, so it could miss a gap that needs orbitals or charges to order, or atoms to pair.", "The remaining notes are on the crystal's structure and ground state.", "Without a U, r²SCAN can turn an insulating sulfide or selenide with moments into a metal, as r²SCAN did GaV₄S₈ in our tests, though most such metals had no gap in HSE06 either.", "r²SCAN can give a metal moments that are too large, or that the real one lacks, and can choose the wrong order."], "structure": {"cell": {"a": 6.669, "b": 6.941, "c": 7.666}, "sites": [["Ag", "4i", 0, 0, 0.3054], ["Sr", "2b", 0.5, 0, 0], ["V", "2d", 0, 0.5, 0], ["S", "8k", 0.1875, 0.3057, 0.8346]], "relaxed_in": "r²SCAN", "starting_structure": "a calculated one from the Alexandria database"}, "values": {"band_gap_eV": 0.0}, "ground_state": {"method": "r²SCAN", "program": "dft", "energy_above_hull_meV_per_atom": 50, "band_gap_eV": 0.0, "magnetic_order": "ferromagnetic"}, "notes_on_the_results": {"notes": ["The bands touch, cross or nearly do, so any gap is under 0.05 eV.", "The band edges aren't followed once the gap has closed, so how far the bands overlap or have crossed is unknown.", "It isn't counted as a half-metal in HSE06: the majority spin has a gap of 0.10 eV, but the Fermi level lies at or beyond its lower edge.", "The remaining notes are on the crystal's structure and ground state.", "The crystal's relaxation began in space group I-42m with 8 atoms in the primitive cell, and didn't keep that symmetry.", "The ground state's Fermi level lies about 0.5 eV below a gap of about 0.4 eV, with 1 hole between them for every 8 atoms."]}, "run_times": {"this_property": ["HSE06 single point with band energies, 2 runs (8 atoms, 100 k-points, bands at 9 k-points, spin-polarised): 67 to 91 s each on 16 vCPUs (AMD EPYC).", "PBEsol+U single point, 4 runs (8 atoms, 16 k-points, spin-polarised): 7 to 9 s each on 4 vCPUs (AMD EPYC), summing to 33 s.", "PBEsol+U search for the lowest filling of the orbitals (8 atoms, 16 k-points, spin-polarised, light settings): 25 s on 4 vCPUs (AMD EPYC).", "Together these used 46 vCPU-minutes."]}}